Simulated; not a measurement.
{"material": "amorphous Zn₀.₆Ti₀.₄O₁.₄ on Si", "family": "amorphous insulators on silicon, germanium and other cubic channels", "design": {"channel": "Si", "host": "Zn", "guest": "Ti", "share": 0.4, "nitrogen": 0}, "what": "one periodic stack of amorphous Zn₀.₆Ti₀.₄O₁.₄ and Si(001), with two interfaces", "formula": "Ti22Zn33O93Si88", "method": "A stack is periodic, with two abrupt interfaces on Si(001), and has no native oxide, interlayer, hydrogen or fixed charge. The insulator has just enough extra anions to take the electrons of the faces' cut bonds. The insulator was melted and quenched between the faces by the learned potential PET-MAD, with every mass set to 25 u, under restraints that keep the channel whole, its back bonds free of anions, the anions apart and the film unpolarised. Then r²SCAN relaxed it for up to about eight steps at one k-point, with the channel's inner planes held, and lined up the two sides by the potentials at their atoms. The insulator's edges are medians over 6 cells of the glass alone, which PET-MAD quenched and r²SCAN relaxed. They are from PBE0 with 1/ε∞ of exact exchange, in one snapshot of PET-MAD's zero-point and 300 K vibrations. The channel's edges are HSE06's at r²SCAN's lattice, with the valence edge raised as spin–orbit coupling raises r²SCAN's. The code is our DFT code, but for the channel's lattice and spin–orbit shift and the glass's ε∞, which are VASP's.", "check_against_measurements": {"summary": "This method failed its check, against internal photoemission from one group on 12 channels and photoemission from seven groups on silicon. Between channels, a change in the insulator's conduction edge over the channel's valence edge was 0.68 eV off (root mean square), where 0.5 was allowed and predicting no change gives 0.70. A change of insulator was 0.69 eV off for electrons, against 0.64, and 0.87 for holes, against 0.92. Without silica, both were about twice as far off as predicting no change. Against internal photoemission, the conduction edges of insulators other than silica lay 0.5 eV too low on silicon, on average, and 0.5 eV too high on germanium. Barriers for holes were 0.7 eV too high on average, and Al₂O₃'s and HfO₂'s on silicon 0.9 to 2.3 eV too high. Nine of the alloy channels weren't compared, SiGe among them. The channel's gap, which the barrier for electrons subtracts, is unchecked, as are the density, the permittivity and the bonds.", "properties": {}}, "caveats": ["The potential feels no long-range field, and it sets where the ions near the interface end up, and so the interface's dipole. Melting eight pairs again in r²SCAN moved their mean barriers by up to 0.7 eV, and the standard errors leave that out.", "A stack has a gap if r²SCAN gives it over 0.3 eV at its one k-point. The others are averaged in, and the mean is unsound if they are the majority.", "By our own rule, a cell is partly crystallised if its cations' strongest Bragg peak is over half a perfect crystal's. Glassy ones have 0.15 to 0.4 of it, and some lie between.", "The hybrid's gaps of these glasses can miss those of real films by about 2 eV either way. Silica's is 9.9 eV against a measured 8.9 (Afanas'ev and Stesmans, 2000)."], "this_stack": {"electron_barrier_ev": 0.723, "hole_barrier_ev": 2.96, "r2scan_gap_at_one_k_point_ev": 0.846}, "mean_of_all_stacks": {"electron_barrier_ev": 0.514, "hole_barrier_ev": 3.17, "percent_with_a_gap": 100.0}, "partly_crystallised": false, "strongest_bragg_peak_of_the_cations": 0.241, "mean_atom_of_the_channel_faces": {"bonds_to_insulator_anions": 2.0, "bonds_to_insulator_cations": 0.0, "bonds_along_the_face": 0.0, "share_with_under_four_bonds": 0.0}, "largest_force_left_ev_angstrom": 0.324, "quench_ps": 15.3, "structure_from_learned_potential": {"lattice_angstrom": [[10.88, 0.0, 0.0], [0.0, 10.88, 0.0], [0.0, 0.0, 31.239]], "sites_fractional": [["Si", 0.0206, 0.014, 0.4344], ["Si", 0.2203, 0.2277, 0.4338], ["Si", 0.0113, 0.5189, 0.4346], ["Si", 0.2137, 0.7363, 0.4363], ["Si", 0.5106, 0.0228, 0.441], ["Si", 0.7253, 0.2278, 0.4366], ["Si", 0.5046, 0.5252, 0.436], ["Si", 0.7162, 0.7261, 0.4349], ["Si", 0.1183, 0.3748, 0.3917], ["Si", 0.3713, 0.1229, 0.3935], ["Si", 0.1201, 0.8748, 0.3892], ["Si", 0.3646, 0.6313, 0.3932], ["Si", 0.617, 0.3754, 0.3947], ["Si", 0.87, 0.1211, 0.3939], ["Si", 0.614, 0.8772, 0.3945], ["Si", 0.8652, 0.6231, 0.3924], ["Si", 0.9934, 0.2478, 0.349], ["Si", 0.2511, 0.9983, 0.3481], ["Si", 0.9937, 0.747, 0.3482], ["Si", 0.2483, 0.4991, 0.349], ["Si", 0.4961, 0.2496, 0.3496], ["Si", 0.7469, 0.9955, 0.3497], ["Si", 0.4945, 0.7517, 0.3492], ["Si", 0.7455, 0.4943, 0.3491], ["Si", 0.125, 0.125, 0.3047], ["Si", 0.375, 0.375, 0.3047], ["Si", 0.125, 0.625, 0.3047], ["Si", 0.375, 0.875, 0.3047], ["Si", 0.625, 0.125, 0.3047], ["Si", 0.875, 0.375, 0.3047], ["Si", 0.625, 0.625, 0.3047], ["Si", 0.875, 0.875, 0.3047], ["Si", 0.0, 0.0, 0.2612], ["Si", 0.25, 0.25, 0.2612], ["Si", 0.0, 0.5, 0.2612], ["Si", 0.25, 0.75, 0.2612], ["Si", 0.5, 0.0, 0.2612], ["Si", 0.75, 0.25, 0.2612], ["Si", 0.5, 0.5, 0.2612], ["Si", 0.75, 0.75, 0.2612], ["Si", 0.125, 0.375, 0.2177], ["Si", 0.375, 0.125, 0.2177], ["Si", 0.125, 0.875, 0.2177], ["Si", 0.375, 0.625, 0.2177], ["Si", 0.625, 0.375, 0.2177], ["Si", 0.875, 0.125, 0.2177], ["Si", 0.625, 0.875, 0.2177], ["Si", 0.875, 0.625, 0.2177], ["Si", 0.0, 0.25, 0.1741], ["Si", 0.25, 0.0, 0.1741], ["Si", 0.0, 0.75, 0.1741], ["Si", 0.25, 0.5, 0.1741], ["Si", 0.5, 0.25, 0.1741], ["Si", 0.75, 0.0, 0.1741], ["Si", 0.5, 0.75, 0.1741], ["Si", 0.75, 0.5, 0.1741], ["Si", 0.125, 0.125, 0.1306], ["Si", 0.375, 0.375, 0.1306], ["Si", 0.125, 0.625, 0.1306], ["Si", 0.375, 0.875, 0.1306], ["Si", 0.625, 0.125, 0.1306], ["Si", 0.875, 0.375, 0.1306], ["Si", 0.625, 0.625, 0.1306], ["Si", 0.875, 0.875, 0.1306], ["Si", 0.0033, 0.9988, 0.0855], ["Si", 0.2537, 0.2465, 0.0896], ["Si", 0.9981, 0.5047, 0.0864], ["Si", 0.2519, 0.7509, 0.0845], ["Si", 0.5044, 0.9991, 0.0843], ["Si", 0.7521, 0.2508, 0.0843], ["Si", 0.5043, 0.499, 0.086], ["Si", 0.7509, 0.7555, 0.0866], ["Si", 0.133, 0.3761, 0.0488], ["Si", 0.3789, 0.1317, 0.0435], ["Si", 0.1301, 0.8779, 0.039], ["Si", 0.3835, 0.6274, 0.0416], ["Si", 0.6342, 0.3821, 0.0394], ["Si", 0.8877, 0.132, 0.0408], ["Si", 0.6375, 0.8808, 0.0383], ["Si", 0.8827, 0.642, 0.0425], ["Si", 0.0409, 0.2428, 0.0002], ["Si", 0.239, 0.0273, 0.9981], ["Si", 0.9903, 0.7747, 0.9916], ["Si", 0.2663, 0.4797, 0.0036], ["Si", 0.4788, 0.2788, 0.9993], ["Si", 0.7899, 0.992, 0.9944], ["Si", 0.5342, 0.7272, 0.9974], ["Si", 0.7504, 0.5328, 0.9982], ["O", 0.4482, 0.5214, 0.8877], ["Zn", 0.1498, 0.4172, 0.8406], ["Zn", 0.1324, 0.9945, 0.747], ["O", 0.247, 0.9437, 0.7902], ["Ti", 0.9251, 0.8876, 0.8253], ["O", 0.205, 0.5277, 0.5301], ["O", 0.616, 0.1295, 0.4484], ["O", 0.0146, 0.3158, 0.9561], ["O", 0.3456, 0.5496, 0.6301], ["O", 0.7329, 0.9516, 0.6351], ["O", 0.3934, 0.369, 0.7261], ["O", 0.9571, 0.5577, 0.57], ["Ti", 0.6954, 0.9191, 0.7507], ["O", 0.8237, 0.8048, 0.5667], ["O", 0.8194, 0.1998, 0.8155], ["O", 0.491, 0.5093, 0.8029], ["O", 0.6116, 0.5129, 0.6719], ["O", 0.6164, 0.62, 0.4492], ["Zn", 0.2593, 0.6954, 0.619], ["O", 0.1512, 0.1817, 0.8083], ["Zn", 0.0647, 0.1953, 0.6856], ["O", 0.056, 0.7798, 0.7508], ["O", 0.4013, 0.2884, 0.6411], ["O", 0.8305, 0.8516, 0.7102], ["O", 0.8206, 0.6837, 0.6346], ["O", 0.4483, 0.6277, 0.7247], ["Ti", 0.7747, 0.2191, 0.7073], ["Ti", 0.4305, 0.6493, 0.8485], ["O", 0.7287, 0.4569, 0.8342], ["O", 0.313, 0.0397, 0.864], ["Zn", 0.6475, 0.886, 0.8554], ["Zn", 0.901, 0.0301, 0.9116], ["O", 0.573, 0.1484, 0.5747], ["O", 0.9199, 0.6251, 0.8005], ["Zn", 0.2862, 0.4296, 0.6698], ["O", 0.3741, 0.3834, 0.9863], ["O", 0.945, 0.2269, 0.7359], ["Ti", 0.4004, 0.8917, 0.9168], ["Zn", 0.7095, 0.173, 0.5352], ["Ti", 0.8896, 0.4957, 0.8402], ["O", 0.0091, 0.2436, 0.5647], ["Zn", 0.0954, 0.248, 0.907], ["O", 0.4559, 0.9814, 0.4855], ["Ti", 0.9889, 0.5114, 0.9248], ["Zn", 0.0753, 0.4535, 0.7439], ["O", 0.5651, 0.2346, 0.8666], ["O", 0.0503, 0.0843, 0.8864], ["Ti", 0.6805, 0.812, 0.6048], ["O", 0.7783, 0.2715, 0.4827], ["O", 0.5186, 0.2151, 0.9562], ["Zn", 0.5125, 0.5744, 0.6196], ["Ti", 0.4196, 0.234, 0.5849], ["O", 0.5384, 0.9702, 0.8963], ["Zn", 0.6271, 0.4253, 0.5497], ["O", 0.2586, 0.3023, 0.5637], ["Zn", 0.4385, 0.8672, 0.673], ["Ti", 0.1588, 0.1599, 0.5733], ["Zn", 0.179, 0.7728, 0.7979], ["O", 0.0394, 0.7575, 0.5369], ["O", 0.1184, 0.1237, 0.4473], ["O", 0.8955, 0.8904, 0.9768], ["Zn", 0.384, 0.2124, 0.8648], ["O", 0.1076, 0.6298, 0.4518], ["O", 0.8491, 0.4993, 0.9609], ["O", 0.307, 0.657, 0.8036], ["O", 0.4268, 0.4851, 0.4777], ["O", 0.5605, 0.7453, 0.6479], ["O", 0.2964, 0.9718, 0.9538], ["Ti", 0.8574, 0.8857, 0.5139], ["O", 0.474, 0.7897, 0.9553], ["Zn", 0.912, 0.3312, 0.5209], ["Zn", 0.7858, 0.4861, 0.6962], ["O", 0.2472, 0.4035, 0.7883], ["Zn", 0.4741, 0.9929, 0.5455], ["Zn", 0.5697, 0.4155, 0.8608], ["Ti", 0.3044, 0.2574, 0.7639], ["Ti", 0.8988, 0.699, 0.7495], ["Ti", 0.5901, 0.6676, 0.7028], ["O", 0.0408, 0.004, 0.6967], ["O", 0.2627, 0.825, 0.6695], ["O", 0.1268, 0.0215, 0.5421], ["Ti", 0.0536, 0.587, 0.5247], ["O", 0.0811, 0.8434, 0.8486], ["O", 0.3405, 0.0923, 0.5718], ["O", 0.871, 0.4143, 0.6456], ["O", 0.2494, 0.3129, 0.8837], ["O", 0.1221, 0.3697, 0.684], ["O", 0.778, 0.0197, 0.5207], ["O", 0.9716, 0.4744, 0.4844], ["Ti", 0.8857, 0.963, 0.6697], ["O", 0.1886, 0.5134, 0.9611], ["O", 0.8822, 0.1472, 0.6595], ["O", 0.6417, 0.5774, 0.5784], ["O", 0.947, 0.566, 0.7151], ["O", 0.573, 0.8436, 0.7244], ["O", 0.6567, 0.2349, 0.6656], ["O", 0.8045, 0.8319, 0.7884], ["Ti", 0.1763, 0.865, 0.5309], ["Ti", 0.9492, 0.7281, 0.6042], ["O", 0.0838, 0.658, 0.6391], ["Ti", 0.1583, 0.0389, 0.8407], ["O", 0.7312, 0.0715, 0.7294], ["O", 0.9994, 0.392, 0.7985], ["O", 0.1633, 0.1227, 0.6318], ["Zn", 0.6566, 0.4898, 0.7778], ["O", 0.2482, 0.8045, 0.4806], ["O", 0.2647, 0.2956, 0.4774], ["Zn", 0.327, 0.1391, 0.669], ["O", 0.9862, 0.9346, 0.4763], ["Zn", 0.1437, 0.728, 0.8949], ["O", 0.1449, 0.5553, 0.8811], ["O", 0.416, 0.1833, 0.7963], ["O", 0.5695, 0.8696, 0.5719], ["Zn", 0.0258, 0.4977, 0.6564], ["O", 0.5978, 0.9888, 0.8015], ["O", 0.9755, 0.3878, 0.8808], ["O", 0.4574, 0.0318, 0.6592], ["O", 0.7778, 0.7812, 0.4776], ["O", 0.0379, 0.7088, 0.9478], ["O", 0.9, 0.5996, 0.8861], ["O", 0.7196, 0.6276, 0.7402], ["O", 0.7732, 0.3318, 0.5639], ["O", 0.9831, 0.8865, 0.6279], ["O", 0.3269, 0.7693, 0.8836], ["O", 0.2357, 0.153, 0.7229], ["Zn", 0.6091, 0.0849, 0.6349], ["O", 0.4705, 0.3576, 0.545], ["Zn", 0.6093, 0.122, 0.9188], ["Zn", 0.7921, 0.5168, 0.6031], ["O", 0.7616, 0.0612, 0.9479], ["O", 0.8201, 0.9349, 0.8665], ["O", 0.2132, 0.5666, 0.7272], ["Ti", 0.3208, 0.4046, 0.5168], ["Ti", 0.9653, 0.2154, 0.7928], ["Zn", 0.1514, 0.9461, 0.6464], ["Zn", 0.2912, 0.4736, 0.9121], ["Zn", 0.6533, 0.1536, 0.8204], ["Ti", 0.3524, 0.5342, 0.7626], ["O", 0.9925, 0.0199, 0.7986], ["O", 0.1361, 0.1319, 0.9838], ["O", 0.6385, 0.6259, 0.9821], ["O", 0.2594, 0.818, 0.5755], ["Zn", 0.1522, 0.714, 0.7008], ["O", 0.5594, 0.7404, 0.8435], ["Zn", 0.4142, 0.0005, 0.8053], ["Zn", 0.5348, 0.3519, 0.686], ["Zn", 0.8816, 0.2613, 0.611], ["O", 0.7171, 0.3587, 0.7364]]}, "structure_after_r2scan": {"lattice_angstrom": [[10.88, 0.0, 0.0], [0.0, 10.88, 0.0], [0.0, 0.0, 31.239]], "sites_fractional": [["Si", 0.0245, 0.0129, 0.4349], ["Si", 0.2232, 0.225, 0.433], ["Si", 0.0171, 0.5135, 0.4343], ["Si", 0.2193, 0.7312, 0.4357], ["Si", 0.5168, 0.0205, 0.4412], ["Si", 0.7282, 0.2273, 0.4372], ["Si", 0.512, 0.5236, 0.4361], ["Si", 0.7198, 0.7264, 0.4349], ["Si", 0.1222, 0.372, 0.391], ["Si", 0.3752, 0.1204, 0.3943], ["Si", 0.1235, 0.873, 0.39], ["Si", 0.3692, 0.6274, 0.3934], ["Si", 0.621, 0.374, 0.3949], ["Si", 0.8725, 0.1201, 0.3947], ["Si", 0.6175, 0.8764, 0.3945], ["Si", 0.8694, 0.6221, 0.3935], ["Si", 0.9939, 0.2468, 0.3487], ["Si", 0.2526, 0.9982, 0.3483], ["Si", 0.9954, 0.7473, 0.3484], ["Si", 0.2499, 0.499, 0.3485], ["Si", 0.4973, 0.2492, 0.3496], ["Si", 0.7481, 0.9962, 0.3496], ["Si", 0.496, 0.7517, 0.3491], ["Si", 0.7476, 0.4954, 0.3492], ["Si", 0.125, 0.125, 0.3047], ["Si", 0.375, 0.375, 0.3047], ["Si", 0.125, 0.625, 0.3047], ["Si", 0.375, 0.875, 0.3047], ["Si", 0.625, 0.125, 0.3047], ["Si", 0.875, 0.375, 0.3047], ["Si", 0.625, 0.625, 0.3047], ["Si", 0.875, 0.875, 0.3047], ["Si", 0.0, 0.0, 0.2612], ["Si", 0.25, 0.25, 0.2612], ["Si", 0.0, 0.5, 0.2612], ["Si", 0.25, 0.75, 0.2612], ["Si", 0.5, 0.0, 0.2612], ["Si", 0.75, 0.25, 0.2612], ["Si", 0.5, 0.5, 0.2612], ["Si", 0.75, 0.75, 0.2612], ["Si", 0.125, 0.375, 0.2177], ["Si", 0.375, 0.125, 0.2177], ["Si", 0.125, 0.875, 0.2177], ["Si", 0.375, 0.625, 0.2177], ["Si", 0.625, 0.375, 0.2177], ["Si", 0.875, 0.125, 0.2177], ["Si", 0.625, 0.875, 0.2177], ["Si", 0.875, 0.625, 0.2177], ["Si", 0.0, 0.25, 0.1741], ["Si", 0.25, 0.0, 0.1741], ["Si", 0.0, 0.75, 0.1741], ["Si", 0.25, 0.5, 0.1741], ["Si", 0.5, 0.25, 0.1741], ["Si", 0.75, 0.0, 0.1741], ["Si", 0.5, 0.75, 0.1741], ["Si", 0.75, 0.5, 0.1741], ["Si", 0.125, 0.125, 0.1306], ["Si", 0.375, 0.375, 0.1306], ["Si", 0.125, 0.625, 0.1306], ["Si", 0.375, 0.875, 0.1306], ["Si", 0.625, 0.125, 0.1306], ["Si", 0.875, 0.375, 0.1306], ["Si", 0.625, 0.625, 0.1306], ["Si", 0.875, 0.875, 0.1306], ["Si", 0.0012, 0.9994, 0.087], ["Si", 0.2528, 0.2464, 0.0898], ["Si", 0.9971, 0.5033, 0.0871], ["Si", 0.2524, 0.7486, 0.0851], ["Si", 0.5033, 0.9995, 0.0849], ["Si", 0.7477, 0.2515, 0.0846], ["Si", 0.4985, 0.5003, 0.0852], ["Si", 0.7507, 0.7536, 0.0871], ["Si", 0.123, 0.3678, 0.0489], ["Si", 0.3777, 0.1319, 0.0438], ["Si", 0.1286, 0.8777, 0.0426], ["Si", 0.3724, 0.6224, 0.0384], ["Si", 0.6249, 0.3798, 0.0392], ["Si", 0.8774, 0.124, 0.042], ["Si", 0.6304, 0.8741, 0.0396], ["Si", 0.8803, 0.6367, 0.0431], ["Si", 0.0317, 0.2256, 0.0025], ["Si", 0.2389, 0.0219, 0.0016], ["Si", 0.9924, 0.7733, 0.9967], ["Si", 0.2474, 0.471, 0.0015], ["Si", 0.4693, 0.2787, 0.9979], ["Si", 0.7805, 0.9813, 0.9965], ["Si", 0.5311, 0.722, 0.9973], ["Si", 0.7448, 0.5263, 0.0002], ["O", 0.4536, 0.4907, 0.8886], ["Zn", 0.1688, 0.3869, 0.8408], ["Zn", 0.1057, 0.932, 0.7527], ["O", 0.2404, 0.9104, 0.7937], ["Ti", 0.9235, 0.8123, 0.8293], ["O", 0.2238, 0.516, 0.5311], ["O", 0.6211, 0.1282, 0.451], ["O", 0.9994, 0.2851, 0.9556], ["O", 0.3672, 0.5308, 0.6303], ["O", 0.7553, 0.9223, 0.6364], ["O", 0.4258, 0.3459, 0.7236], ["O", 0.9756, 0.5423, 0.5678], ["Ti", 0.6882, 0.9046, 0.7586], ["O", 0.845, 0.7902, 0.5658], ["O", 0.8185, 0.1718, 0.8157], ["O", 0.5161, 0.4479, 0.7978], ["O", 0.6346, 0.488, 0.671], ["O", 0.6216, 0.62, 0.4502], ["Zn", 0.2794, 0.6747, 0.6171], ["O", 0.1111, 0.1456, 0.82], ["Zn", 0.0903, 0.1681, 0.6895], ["O", 0.0844, 0.741, 0.7507], ["O", 0.4221, 0.2683, 0.6399], ["O", 0.8832, 0.801, 0.7039], ["O", 0.8425, 0.6601, 0.6315], ["O", 0.4766, 0.6016, 0.7274], ["Ti", 0.8006, 0.1833, 0.7077], ["Ti", 0.3966, 0.6317, 0.8615], ["O", 0.7516, 0.4501, 0.8372], ["O", 0.3022, 0.0057, 0.8668], ["Zn", 0.637, 0.853, 0.8629], ["Zn", 0.8925, 0.9623, 0.9159], ["O", 0.5897, 0.1308, 0.5761], ["O", 0.9346, 0.6365, 0.808], ["Zn", 0.3065, 0.4142, 0.6715], ["O", 0.3586, 0.3796, 0.9816], ["O", 0.9674, 0.1986, 0.7388], ["Ti", 0.3912, 0.8876, 0.9176], ["Zn", 0.7162, 0.1718, 0.5348], ["Ti", 0.9118, 0.4892, 0.843], ["O", 0.0252, 0.228, 0.5649], ["Zn", 0.092, 0.2021, 0.9083], ["O", 0.4652, 0.9748, 0.4861], ["Ti", 0.9848, 0.4609, 0.933], ["Zn", 0.1041, 0.4272, 0.7432], ["O", 0.5655, 0.2179, 0.8677], ["O", 0.042, 0.0335, 0.8944], ["Ti", 0.7013, 0.7853, 0.603], ["O", 0.7807, 0.2735, 0.4839], ["O", 0.5115, 0.2148, 0.9549], ["Zn", 0.5336, 0.5555, 0.6194], ["Ti", 0.4375, 0.2189, 0.5833], ["O", 0.5313, 0.964, 0.8963], ["Zn", 0.6429, 0.423, 0.5439], ["O", 0.2768, 0.2857, 0.5631], ["Zn", 0.4626, 0.8423, 0.6725], ["Ti", 0.1761, 0.1428, 0.5738], ["Zn", 0.1903, 0.7346, 0.8037], ["O", 0.0651, 0.7414, 0.5384], ["O", 0.1202, 0.1239, 0.449], ["O", 0.8899, 0.8814, 0.9794], ["Zn", 0.384, 0.1762, 0.8654], ["O", 0.1139, 0.6243, 0.453], ["O", 0.8383, 0.4742, 0.9628], ["O", 0.3296, 0.6259, 0.804], ["O", 0.4431, 0.4801, 0.4797], ["O", 0.5841, 0.7205, 0.6484], ["O", 0.3003, 0.9698, 0.9576], ["Ti", 0.8639, 0.8833, 0.5141], ["O", 0.4771, 0.7874, 0.955], ["Zn", 0.9259, 0.3191, 0.5212], ["Zn", 0.8103, 0.4546, 0.6959], ["O", 0.2576, 0.3661, 0.7849], ["Zn", 0.4929, 0.9748, 0.5454], ["Zn", 0.5774, 0.3983, 0.8578], ["Ti", 0.3396, 0.2371, 0.7586], ["Ti", 0.9169, 0.6805, 0.7445], ["Ti", 0.6158, 0.6413, 0.7032], ["O", 0.0611, 0.9796, 0.6978], ["O", 0.2864, 0.8012, 0.6691], ["O", 0.1419, 0.0047, 0.5433], ["Ti", 0.0738, 0.5743, 0.5225], ["O", 0.0855, 0.7996, 0.8537], ["O", 0.3577, 0.0756, 0.5719], ["O", 0.8941, 0.3951, 0.6446], ["O", 0.2464, 0.2744, 0.8863], ["O", 0.1408, 0.3456, 0.6837], ["O", 0.7896, 0.0177, 0.5247], ["O", 0.9843, 0.4621, 0.484], ["Ti", 0.9106, 0.9319, 0.6675], ["O", 0.1592, 0.4865, 0.9582], ["O", 0.9052, 0.1228, 0.6599], ["O", 0.6614, 0.5675, 0.5775], ["O", 0.9696, 0.5381, 0.7177], ["O", 0.5939, 0.815, 0.7246], ["O", 0.6793, 0.2037, 0.6671], ["O", 0.8048, 0.8077, 0.7825], ["Ti", 0.1985, 0.8504, 0.532], ["Ti", 0.9716, 0.7052, 0.6015], ["O", 0.1049, 0.636, 0.6378], ["Ti", 0.136, 0.9918, 0.8457], ["O", 0.7575, 0.0343, 0.7295], ["O", 0.0073, 0.386, 0.8001], ["O", 0.1829, 0.1008, 0.632], ["Zn", 0.6866, 0.45, 0.7775], ["O", 0.2611, 0.7949, 0.4803], ["O", 0.2734, 0.2927, 0.4763], ["Zn", 0.3478, 0.1165, 0.6662], ["O", 0.9906, 0.9322, 0.4771], ["Zn", 0.1307, 0.6823, 0.9013], ["O", 0.2067, 0.5383, 0.8723], ["O", 0.4209, 0.1505, 0.7991], ["O", 0.5887, 0.8528, 0.573], ["Zn", 0.0489, 0.476, 0.6556], ["O", 0.5937, 0.9637, 0.8051], ["O", 0.9894, 0.3653, 0.8818], ["O", 0.4813, 0.0091, 0.6622], ["O", 0.7766, 0.7851, 0.4781], ["O", 0.0519, 0.7159, 0.9548], ["O", 0.9416, 0.5795, 0.8924], ["O", 0.7434, 0.594, 0.7402], ["O", 0.7877, 0.3258, 0.5652], ["O", 0.0101, 0.8664, 0.6252], ["O", 0.3101, 0.7531, 0.8934], ["O", 0.2618, 0.1384, 0.7213], ["Zn", 0.631, 0.0567, 0.6341], ["O", 0.4906, 0.3419, 0.5437], ["Zn", 0.6068, 0.1126, 0.9213], ["Zn", 0.8111, 0.493, 0.6012], ["O", 0.7522, 0.0385, 0.9483], ["O", 0.8149, 0.8638, 0.8706], ["O", 0.2463, 0.5344, 0.7246], ["Ti", 0.3374, 0.3926, 0.5164], ["Ti", 0.9655, 0.2116, 0.7965], ["Zn", 0.1746, 0.9239, 0.6477], ["Zn", 0.3019, 0.4264, 0.9146], ["Zn", 0.6506, 0.1316, 0.8235], ["Ti", 0.3848, 0.5069, 0.7646], ["O", 0.9927, 0.9495, 0.8043], ["O", 0.1344, 0.1233, 0.9858], ["O", 0.6383, 0.6224, 0.9822], ["O", 0.286, 0.803, 0.5757], ["Zn", 0.1864, 0.6852, 0.7011], ["O", 0.5281, 0.7214, 0.8527], ["Zn", 0.4012, 0.9724, 0.8089], ["Zn", 0.5594, 0.3258, 0.681], ["Zn", 0.9026, 0.2404, 0.6116], ["O", 0.7502, 0.3276, 0.7362]]}, "definitions": "The barrier for holes is the channel's valence edge less the insulator's, and that for electrons is the insulator's conduction edge less the channel's. By our own rule, the glass's valence edge passes over one filled level for every 20 anions, which in oxides usually puts it 0.2 to 0.7 eV under the highest, and with nitrogen can put it further. Its conduction edge passes over up to as many empty levels that are spread over fewer than ten atoms.", "run_times": ["r²SCAN and HSE06 on the channel's crystal in our DFT code (8 atoms): 26 s on 16 vCPUs (Intel Xeon).", "melt, quench and vibrations of the glass with PET-MAD, 6 runs (120 atoms): 2,623 to 2,769 s each on 4 vCPUs (AMD EPYC).", "r²SCAN relaxation of the glass in our DFT code, 6 runs (120 atoms): 228 to 1,535 s each on 16 vCPUs (AMD EPYC, Intel Xeon).", "levels of the glass in our DFT code, once with HSE06 and twice with dielectric-dependent PBE0, 6 runs (120 atoms): 412 to 1,030 s each on 16 vCPUs (AMD EPYC, Intel Xeon).", "melt and quench of the insulator on the channel with PET-MAD, 10 runs (236 atoms): 575 to 1,699 s each on 16 vCPUs (AMD EPYC, Intel Xeon).", "r²SCAN relaxation of the stack in our DFT code, 10 runs (236 atoms): 108 to 435 s each on 16 vCPUs (AMD EPYC, Intel Xeon)."]}